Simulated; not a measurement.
{"formula": "InAs", "space_group": "F-43m", "property": "an insulator's band gap by Slater's half-occupation idea, a semilocal stand-in for GW", "method": {"name": "the DFT-1/2 method, starting from the crystal as relaxed in r²SCAN+rVV10", "program": "VASP 6.6.1; Quantum ESPRESSO 7.5 for the free atoms' tabulated potentials", "run_in": "PBEsol-1/2", "in_general": "Ferreira, Marques and Teles's method (2008) adds to PBEsol the change in an atom's potential on losing half an electron, cut off to give the widest gap. It is self-consistent, without spin–orbit coupling. Against Tran and Blaha's measured gaps (2017), ours average 0.3 eV too wide for 32 semiconductors (at worst 1.0), and too narrow for five wide-gap oxides (0.5), seven wide-gap halides (1.0), and copper(I) oxide and halides (0.9). Quantum ESPRESSO's atomic code gives that change in the potential, and VASP the levels. Our own scripts trim the change, add it to the PAW data, choose the shells and radii, and find the band edges.", "caveats": ["Its base functional and its rule for d shells were kept here partly because the alternatives overshot measured gaps further, and this crystal may have been among those compared."]}, "structure": {"cell": {"a": 6.083}, "sites": [["In", "4a", 0, 0, 0], ["As", "4c", 0.25, 0.25, 0.25]], "relaxed_in": "r²SCAN+rVV10", "starting_structure": "a measured one from the Crystallography Open Database"}, "values": {"band_gap_in_PBEsol-1/2_in_eV": 0.79, "excess_of_the_least_direct_gap_over_the_band_gap_in_PBEsol-1/2_in_eV": 0}, "notes_on_the_results": {"notes": ["Band gap in PBEsol-1/2, by VASP, on the structure that r²SCAN+rVV10 gave: 0.79 eV, direct, at Γ.", "In plain PBEsol, the valence top's projection on the atoms' orbitals is 80% As p. Half an electron was taken from As 4p.", "The radius was scanned on a coarser k-mesh, where plain PBEsol gives no gap. With As 4p's potential cut off at 1.76, 2.06 and 2.41 Å, the gap is 0.48, 0.78 and 0.63 eV, so 2.11 Å was taken, at the peak of a curve through those.", "With the correction, the projection is 82% As p at the valence top, and 60% In s and 39% As s at the conduction bottom.", "Band gap in r²SCAN+rVV10 itself, by our DFT code in the ground state: 0.13 eV, direct, at Γ."]}, "run_times": {"this_calculation": ["VASP, PBEsol-1/2 ground state and band-edge search, with the coarser runs that choose the correction (2 atoms, 7×7×7 k-mesh): 34 s on 16 vCPUs (AMD EPYC)."]}}